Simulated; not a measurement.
{"formula": "LuRhO3", "space_group": "Pnma", "property": "orbital make-up of the electronic states", "method": {"name": "r²SCAN, with Löwdin's projections of the states", "program": "our DFT code", "known_error": "In our tests on 61 crystals, our DFT code and VASP agreed within 0.05 eV on a centre and 1 point on a share nine times in ten, but another choice of orbitals often changes a share by 10 to 60% of itself, and typically moves a centre by 0.1 eV, or by 0.3 for an early metal's d and 0.7 for a metal's p."}, "notes": ["Our DFT code projects the states on free atoms' orbitals, made orthogonal by Löwdin's method, and our own script averages over energy, so counts and shares are approximate.", "A shell's centre is the mean energy of the middle 80% of its filled states, over all its element's atoms, and its marks are the means around their 10% and 90% points. Its count includes its share of the bonds, so a formally empty shell has one too.", "What a shell has below the lowest energy that is counted, as in the 2s bands of N, O and F, is left out, so its count can be short.", "Energies are from the valence-band top, and states are counted down to −12 eV. A shell may have gaps between its marks, so its centre is a mean and needn't be a level. Weight in a distant band can pull a mark far out, and the centre too.", "The shares of the highest filled and the lowest empty state are means over any states that are degenerate with them. Those within 0.3 eV can differ, since a flatter band nearby can outweigh that state.", "The rest of the states lies in shells that aren't named, such as most elements' outer s, or in no orbital, as between the atoms. Most metals' empty p shells aren't projected on, so their neighbours' counts and shares take in part of that weight.", "The d shell of Lu is wide enough to take in part of the neighbours' states, so its weight in the filled states can be too high.", "r²SCAN puts Lu's filled 4f levels too high, so their centre is too shallow.", "These states are calculated without spin–orbit coupling, which would split Lu 4f.", "The remaining notes are on the crystal's structure and ground state.", "In our tests on compounds of Rh, Ir, Pd, Pt or Au with oxygen or a halogen, the gap in r²SCAN was typically 30 to 50% narrower than HSE06's, which may itself be too wide."], "structure": {"cell": {"a": 5.687, "b": 7.514, "c": 5.176}, "sites": [["Lu", "4c", 0.0846, 0.25, 0.4688], ["Rh", "4a", 0, 0, 0], ["O", "4c", 0.4426, 0.25, 0.6414], ["O", "8d", 0.1883, 0.5655, 0.6754]], "relaxed_in": "r²SCAN", "starting_structure": "a calculated one from the Materials Project"}, "values": {"filled_shells": {"Lu 5d": {"electrons_per_atom": 1.2, "centre_eV": -4.62, "lower_mark_eV": -6.5, "upper_mark_eV": -1.7}, "Lu 4f": {"electrons_per_atom": 14.0, "centre_eV": -3.24, "lower_mark_eV": -3.7, "upper_mark_eV": -2.8}, "Rh 4d": {"electrons_per_atom": 7.3, "centre_eV": -2.64, "lower_mark_eV": -6.3, "upper_mark_eV": -0.3}, "O 2p": {"electrons_per_atom": 4.9, "centre_eV": -4.18, "lower_mark_eV": -6.4, "upper_mark_eV": -1.4}}, "shares_within_0.3_eV_of_the_valence_band_top_percent": {"Rh 4d": 61, "O 2p": 34, "Lu 5d": 2, "Lu 4f": 1, "the rest": 2}, "shares_within_0.3_eV_of_the_conduction_band_bottom_percent": {"Rh 4d": 65, "O 2p": 24, "Lu 5d": 2, "the rest": 9}, "shares_of_the_highest_filled_state_percent": {"Rh 4d": 67, "O 2p": 27, "Lu 5d": 1, "Lu 4f": 1, "the rest": 4}, "shares_of_the_lowest_empty_state_percent": {"Rh 4d": 67, "O 2p": 21, "Lu 5d": 2, "the rest": 10}}, "ground_state": {"method": "r²SCAN", "program": "our DFT code", "energy_above_hull_meV_per_atom": 0, "magnetic_order": "none"}, "run_times": {"this_property": ["Our DFT code, r²SCAN single point with density of states (20 atoms, 100 k-points, 880-point k-mesh for the density of states): 44 s on 16 vCPUs (AMD EPYC)."]}}